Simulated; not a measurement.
{"formula": "Ag2SeO4", "space_group": "I-42m", "property": "band gap", "method": {"name": "HSE06, without phonons or spin–orbit coupling, but for the values that name the coupling", "program": "dft", "known_error": "In our tests on 80 compounds of Cu or Ag, HSE06 missed the measured gap by 0.35 eV on average, and was usually too narrow."}, "notes": ["HSE06's band edges were sought on its k-mesh, at points where the ground state's bands lie at or near their edges, and where its own levels pointed to a narrower gap. So a place that symmetry doesn't fix is usually taken from those bands, and is only rough.", "Coordinates of k are in the reciprocal axes of the conventional cell."], "values": {"band_gap_eV": 1.75, "gap_type": "indirect", "valence_top_at": "zone-boundary point k = (1, 0, 0)", "conduction_bottom_at": "Γ", "least_direct_gap_eV": 2.65, "least_direct_gap_at": "near k = (0, 0, 0.06)", "band_gap_with_spin_orbit_eV": 1.73}, "structure": {"cell": {"a": 6.122, "c": 5.948}, "sites": [["Ag", "4d", 0, 0.5, 0.25], ["Se", "2a", 0, 0, 0], ["O", "8i", 0.1587, 0.1587, 0.1558]], "relaxed_in": "r²SCAN", "starting_structure": "a calculated one from the Alexandria database"}, "ground_state": {"method": "r²SCAN", "program": "dft", "energy_above_hull_meV_per_atom": 29, "band_gap_eV": 0.51, "magnetic_order": "none"}, "notes_on_the_results": {"notes": ["The gap with spin–orbit coupling is HSE06's, less the 0.02 eV that the coupling takes from the gap in r²SCAN on this structure.", "The remaining notes are on the crystal's structure and ground state.", "The crystal lies 29 meV per atom above another structure of this formula, a measured one (COD 7209359) in space group Fddd."]}, "run_times": {"this_property": ["HSE06 single point with band energies (7 atoms, 5×5×5 k-mesh, bands at 3 k-points): 14 s on 16 vCPUs (AMD EPYC).", "r²SCAN+SOC single point with band energies (7 atoms, 5×5×5 k-mesh, with a search for the band edges over many further k-points): 7 s on 16 vCPUs (AMD EPYC).", "Together these used 5.6 vCPU-minutes.", "Of these, the runs added for a study of the band edges with spin–orbit coupling (methods run: r²SCAN+SOC) used 1.9 vCPU-minutes.", "A calculation may also rest on runs that weren't added for it."]}}